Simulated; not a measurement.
{"formula": "Cs2GaF5", "space_group": "P4/mmm", "property": "orbital make-up of the electronic states", "method": {"name": "r²SCAN, with Löwdin's projections of the states", "program": "our DFT code", "known_error": "In our tests on 61 crystals, our DFT code and VASP agreed within 0.05 eV on a centre and 1 point on a share nine times in ten, but another choice of orbitals often changes a share by 10 to 60% of itself, and typically moves a centre by 0.1 eV, or by 0.3 for an early metal's d and 0.7 for a metal's p."}, "notes": ["Our DFT code projects the states on free atoms' orbitals, made orthogonal by Löwdin's method, and our own script averages over energy, so counts and shares are approximate.", "A shell's centre is the mean energy of the middle 80% of its filled states, over all its element's atoms, and its marks are the means around their 10% and 90% points. Its count includes its share of the bonds, so a formally empty shell has one too.", "What a shell has below the lowest energy that is counted, as in the 2s bands of N, O and F, is left out, so its count can be short.", "Energies are from the valence-band top, and states are counted down to −12 eV, or −17 for Cs 5p and Ga 4s. A shell may have gaps between its marks, so its centre is a mean and needn't be a level. Weight in a distant band can pull a mark far out, and the centre too.", "The shares of the highest filled and the lowest empty state are means over any states that are degenerate with them. Those within 0.3 eV can differ, since a flatter band nearby can outweigh that state.", "The empty d shell of Cs isn't projected on, so the other atoms' shares take in part of that weight.", "These states are calculated without spin–orbit coupling, which would split Cs 5p.", "The remaining notes are on the crystal's structure and ground state.", "The gap of a halide in r²SCAN is typically 25 to 35% too narrow, by our tests."], "caution": "Some of these results are doubtful; see the notes after them.", "structure": {"cell": {"a": 6.572, "c": 3.991}, "sites": [["Cs", "2e", 0, 0.5, 0.5], ["Ga", "1a", 0, 0, 0], ["F", "1b", 0, 0, 0.5], ["F", "4j", 0.2012, 0.2012, 0]], "relaxed_in": "r²SCAN", "starting_structure": "a calculated one, made by putting other elements into a structure from the Materials Project or the Crystallography Open Database and relaxing it with the learned potential PET-OMat"}, "values": {"filled_shells": {"Cs 5p": {"electrons_per_atom": 5.9, "centre_eV": -4.38, "lower_mark_eV": -4.7, "upper_mark_eV": -3.1}, "Ga 4s": {"electrons_per_atom": 0.4, "centre_eV": -4.6, "lower_mark_eV": -5.2, "upper_mark_eV": -3.0}, "Ga 4p": {"electrons_per_atom": 0.6, "centre_eV": -2.96, "lower_mark_eV": -4.6, "upper_mark_eV": -1.7}, "F 2p": {"electrons_per_atom": 5.7, "centre_eV": -1.08, "lower_mark_eV": -3.4, "upper_mark_eV": -0.3}}, "shares_within_0.3_eV_of_the_valence_band_top_percent": {"F 2p": 97, "the rest": 3}, "shares_within_0.3_eV_of_the_conduction_band_bottom_percent": {"Ga 4s": 6, "F 2p": 4, "the rest": 90}, "shares_of_the_highest_filled_state_percent": {"F 2p": 96, "the rest": 4}, "shares_of_the_lowest_empty_state_percent": {"Ga 4s": 5, "F 2p": 3, "the rest": 92}}, "ground_state": {"method": "r²SCAN", "program": "our DFT code", "energy_above_hull_meV_per_atom": 0, "magnetic_order": "none"}, "notes_on_the_results": {"notes": ["The highest energy at which Cs 5p holds most of the states is −3.67 eV, with no empty range between that and the next filled states.", "The rest of the states lies in shells that aren't named, such as most elements' outer s, or in no orbital, as between the atoms. At the conduction-band bottom it is so large that the named shells are a poor description. Most metals' empty p shells aren't projected on, so their neighbours' counts and shares take in part of that weight."]}, "run_times": {"this_property": ["Our DFT code, r²SCAN single point with density of states (8 atoms, 112 k-points, 1,134-point k-mesh for the density of states): 10 s on 16 vCPUs (Intel Xeon)."]}}